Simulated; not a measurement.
{"material": "amorphous B₄₇N₄₁C₇H₅ at 2.951 g/cm³", "nominal_atomic_percent": {"B": 47.0, "C": 7.0, "H": 5.0, "N": 41.0}, "how_its_cells_were_made": "Learned potentials (NEPs) cooled 6 melts of about 104 atoms (starting temperature 4000 K) at 35 to 140 K/ps, at the stated density. Of several coolings of each, the amorphous one of lowest energy was annealed by the learned potential PET-MAD. The amorphous ones were 4 from NEP89. VASP, in r²SCAN+rVV10 without spin, then relaxed each glass's atoms at 0 K. Springs hindered gas molecules from forming while it was hot. The density is an input. So fast a quench leaves far more dangling bonds than a real film has, and the composition may really crystallise or unmix.", "cell": "Number 1 of 4. One cell's values scatter about the glass's.", "atoms_in_the_cell": {"B": 49, "C": 7, "H": 5, "N": 42}, "structure": {"method": "A learned potential's quench, last relaxed in r²SCAN+rVV10 by our DFT code.", "cubic_cell_side_angstrom": 8.79, "positions_angstrom": {"B": [[1.27, 3.01, 8.54], [0.6, 0.7, 7.44], [3.74, 4.05, 7.07], [8.32, 7.34, 3.0], [5.91, 3.17, 3.45], [7.01, 2.76, 5.49], [4.86, 0.72, 3.97], [2.02, 2.02, 3.68], [2.17, 5.68, 8.1], [4.86, 8.16, 2.5], [0.21, 5.52, 6.4], [3.38, 3.76, 0.59], [7.11, 6.46, 0.8], [4.05, 1.9, 2.34], [3.27, 6.47, 3.27], [2.72, 1.79, 6.7], [8.74, 3.39, 3.74], [6.58, 5.15, 7.39], [2.75, 5.94, 5.64], [7.37, 2.38, 8.2], [2.6, 7.96, 7.1], [2.16, 7.94, 0.18], [4.67, 0.06, 6.56], [4.08, 6.23, 0.96], [2.38, 1.46, 0.45], [8.06, 5.01, 2.38], [5.09, 4.73, 5.36], [5.91, 4.09, 1.01], [0.54, 2.01, 5.46], [4.65, 6.5, 7.28], [0.59, 8.42, 5.03], [6.28, 1.36, 1.67], [0.19, 7.13, 8.08], [4.94, 7.14, 4.78], [5.11, 2.27, 6.07], [8.52, 4.77, 8.73], [1.08, 5.37, 4.04], [6.9, 8.57, 4.66], [0.18, 1.14, 2.38], [2.72, 4.12, 2.4], [1.42, 6.15, 1.74], [4.78, 1.99, 8.5], [7.84, 0.09, 0.56], [1.28, 3.49, 1.48], [6.69, 0.65, 7.17], [5.21, 8.32, 0.14], [6.2, 5.59, 3.17], [2.32, 8.36, 4.82], [2.92, 3.44, 4.78]], "C": [[6.66, 8.16, 6.21], [3.67, 2.21, 0.83], [8.61, 3.37, 8.07], [1.36, 0.01, 2.38], [2.37, 0.46, 3.46], [3.1, 0.4, 6.07], [4.51, 1.02, 5.42]], "H": [[6.96, 0.98, 4.56], [3.2, 8.27, 8.29], [8.72, 3.49, 6.99], [7.39, 7.43, 6.5], [7.17, 5.44, 5.41]], "N": [[4.1, 2.63, 7.12], [5.55, 5.79, 4.4], [1.93, 2.54, 5.33], [7.93, 7.47, 0.19], [8.23, 8.01, 4.23], [3.15, 3.06, 3.37], [0.35, 4.84, 1.34], [6.45, 4.22, 2.53], [5.55, 1.9, 2.93], [7.57, 5.32, 6.34], [2.39, 6.47, 0.59], [5.23, 0.56, 7.89], [5.75, 3.38, 4.93], [3.52, 4.52, 5.54], [3.74, 0.57, 2.95], [6.92, 5.16, 0.08], [1.9, 0.24, 1.06], [3.02, 6.5, 7.01], [1.27, 5.62, 5.41], [1.16, 8.1, 7.67], [7.75, 0.89, 1.78], [4.39, 4.68, 1.06], [5.58, 0.02, 1.38], [5.59, 8.18, 3.87], [8.27, 2.75, 4.88], [0.79, 7.39, 2.35], [7.89, 0.91, 8.15], [4.16, 6.88, 2.28], [6.14, 2.59, 0.42], [0.59, 5.75, 7.82], [6.57, 2.13, 6.68], [4.9, 6.94, 8.7], [3.31, 6.99, 4.62], [8.61, 4.8, 3.68], [5.24, 7.51, 6.25], [0.74, 2.52, 2.8], [0.32, 0.75, 6.0], [2.21, 5.45, 2.96], [1.75, 1.71, 7.88], [5.19, 5.04, 6.94], [2.61, 4.23, 8.13], [7.24, 6.4, 2.34]]}}, "density": {"method": "It's an input.", "g_per_cm3": 2.95}, "pressure": {"method": "The static pressure at that density, in r²SCAN+rVV10 by our DFT code.", "known_error": "It was within 1.5 GPa of VASP's in 19 films. It depends on the quench, and isn't a prediction of a deposited film's stress.", "gpa": 4.5}, "thermal_conductivity": {"method": "Calculated by the harmonic theory of Allen and Feldman, in r²SCAN+rVV10 without spin, by our plane-wave PAW DFT code. That relaxed the cell's atoms again at its volume, to 0.003 eV/Å, and found its force constants by perturbation theory, at 500 eV and the k-point (¼, ¼, ¼). They were interpolated to 4×4×4 wavevectors, with the long-ranged forces of the Born charges. A mode's diffusivity sums its couplings to the others by the heat flux, and we gave that sum's delta function a Gaussian's standard deviation of 2.5 meV, which is four spacings of the lower half of the modes. The modes have Bose–Einstein statistics, and the structure is frozen at every temperature. Anharmonicity, the long free paths of sound waves, any electrons' heat and a film's interfaces are left out.", "known_error": "It failed its check, and can read far too low. For 17 films of silicon nitride, silicon and carbon at room temperature, it gave a median 0.7 of the measured value, and 0.4 to 1.0 for eight in ten. It told them apart no better than one constant does. Hydrogenated silicon came out at a third of the measured value, and a bulk diamond-like carbon at under a tenth. Three carbon films read 0.8 to 1.5 at room temperature, and 0.4 to 0.9 at 100 K.", "cautions": ["Some of these results are doubtful; see the notes after them."], "at_300_k_w_per_m_k": 2.05, "along_x_y_and_z_at_300_k_w_per_m_k": [1.82, 2.09, 2.25], "by_temperature_w_per_m_k": {"100 K": 0.449, "150 K": 0.872, "200 K": 1.31, "250 K": 1.71, "300 K": 2.05, "400 K": 2.56, "500 K": 2.9, "600 K": 3.13}, "notes_on_the_results": {"cautions": ["In this cell, halving or doubling the Gaussian changes the value at 300 K by 10%.", "In this cell, halving or doubling the Gaussian changes the value at 100 K by 34%."]}}, "dielectric_response": {"method": "Perturbation theory in r²SCAN+rVV10 by our DFT code, on a shifted 2×2×2 mesh, with the ions' part from the harmonic modes at Γ. One soft mode can dominate that part in a cell.", "known_error": "These weren't checked against measurements, and defect levels in a quenched cell's gap can inflate them. In 16 cells the electronic constant was a median 7% above that of a method in VASP, and the static one 11%.", "electronic_dielectric_constant": 5.27, "static_dielectric_constant": 9.69, "mean_born_charges_e": {"B": 2.04, "C": -0.93, "H": -0.1, "N": -2.21}}, "notes_on_the_results": {"remarks": ["2 of the 6 melts ended with crystallites or stacked layers, and are left out."]}, "run_times": ["r²SCAN+rVV10 relaxation, perturbation theory with a field and Allen–Feldman sums in our DFT code (103 atoms): 397 s on 16 vCPUs (AMD EPYC)."]}